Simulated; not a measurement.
{"formula": "Dy2Co(SO4)2(TeO3)2", "space_group": "P-1", "property": "refractive index and optical absorption", "method": {"name": "r²SCAN+U by independent particles, moved to HSE06's gap, without excitons, local fields, phonons or spin–orbit coupling", "program": "our DFT code", "known_error": "We have no test on magnets or with 4f electrons held in the core, and in our tests on 54 other crystals with direct gaps over 1.2 eV, it missed the refractive index measured below the gap by 3% on average."}, "notes": ["In a magnet one shift for all transitions is crude, and those within an ion's own shell, which colour many such crystals, are missing. If p, d or f levels of Te form a band edge, spin–orbit coupling mixes them, which can brighten a weak or forbidden transition, though not one that parity forbids, and can shrink the spread between polarisations. The 4f electrons of Dy are held in the core, so every transition from or to them is missing, and the real crystal can absorb light below these onsets.", "The onsets share the error of HSE06's gap. In our tests on 44 magnetic insulators of 3d metals, HSE06 missed the measured gap, mostly an edge of absorption, by 0.7 eV on average, and was usually too wide.", "Coordinates of k are in the reciprocal axes of the conventional cell.", "The remaining notes are on the crystal's structure and ground state.", "Dy is calculated as trivalent, with its 4f electrons held in the core, so their moment and levels are left out. Its PAW file is pslibrary's, regenerated with an added f projector that was set by agreement with VASP.", "VASP's runs for spin–orbit coupling didn't start from the ground state's filling of the orbitals, and with a U they may have ended in others.", "In our tests on oxides, the gap in r²SCAN with a U missed measured ones by 0.5 eV on average, and was about as often too wide as too narrow.", "The ground state's values with spin–orbit coupling are our DFT code's without it, plus the changes that VASP finds in r²SCAN+U, since our DFT code can't add it with our PAW files that hold 4f electrons in the core.", "r²SCAN+U can choose the wrong magnetic order, or give one to a crystal that really has none."], "caution": "The crystal's structure or ground state is in some doubt; see the notes after the results.", "values": {"refractive_index_at_long_wavelengths": 1.82, "electronic_permittivity": 3.3, "refractive_index_at_589_nm": 1.84, "refractive_index_at_589_nm_by_polarisation": {"at 30° from c": 1.79, "at 54° from b": 1.86, "at 22° from a": 1.88}, "birefringence_at_long_wavelengths": 0.084, "birefringence_at_589_nm": 0.092, "abbe_number": 44, "onset_of_direct_absorption_at_1_per_μm_eV": 5.2, "onset_above_band_gap_eV": 0.46, "onset_of_direct_absorption_at_10_per_μm_eV": 6.07, "direct_absorption_at_589_nm_per_μm": 0, "efficiency_of_an_ideal_solar_cell_0.5_μm_thick_by_direct_absorption_percent": 0.0}, "structure": {"cell": {"a": 5.258, "b": 7.797, "c": 8.08, "alpha": 64.59, "beta": 72.83, "gamma": 85.89}, "sites": [["Dy", "2i", 0.0795, 0.2512, 0.5183], ["Co", "1a", 0, 0, 0], ["Te", "2i", 0.4845, 0.7262, 0.1619], ["S", "2i", 0.2338, 0.7546, 0.7485], ["O", "2i", 0.0941, 0.5936, 0.7549], ["O", "2i", 0.1305, 0.7746, 0.929], ["O", "2i", 0.1787, 0.9251, 0.5858], ["O", "2i", 0.2494, 0.5603, 0.3967], ["O", "2i", 0.2521, 0.9221, 0.1699], ["O", "2i", 0.2759, 0.1945, 0.7484], ["O", "2i", 0.4777, 0.2703, 0.2874]], "relaxed_in": "r²SCAN+U (U = 2.3 eV on Co)", "starting_structure": "a calculated one from the Materials Project"}, "ground_state": {"method": "r²SCAN+U", "program": "our DFT code", "energy_above_hull_meV_per_atom": 0, "magnetic_order_without_4f_moments": "ferromagnetic", "kind_of_order_is_decided_in_this_method": false}, "notes_on_the_results": {"notes": ["Every transition is moved up by 1.08 eV, which makes the least direct gap 4.80 eV, as in HSE06. The band gap in HSE06 is 4.74 eV, and without phonons nothing is absorbed between the two.", "The transition across r²SCAN+U's least direct gap, at the zone-boundary point k = (0.5, 0, 0.5), is forbidden or nearly so: its Kane energy 2|p|²/m is under 0.01 eV. The first transition at that point whose mean Kane energy is 1 eV or more lies 1.53 eV higher.", "Direct absorption that is under 1 per μm, but can still matter in a thick piece, begins at the least direct gap of 4.80 eV.", "Some polarisation reaches 1 per μm at 5.16 eV, and at 5.79 eV all of them do, a spread of 0.63 eV. The first polarisation lies at 56° from b and the last at 16° from c, 69° apart.", "Up to 12 eV, the mean ε₂, smoothed, has peaks of 3.2 at 7.4 eV, 3.5 at 9.3 eV and 3.6 at 11.6 eV.", "The remaining notes are on the crystal's structure and ground state.", "The magnetic order is undecided, since the lowest states are too close to rank with confidence."]}, "run_times": {"this_property": ["Our DFT code, HSE06 single point with band energies (21 atoms, 24 k-points, bands at 6 k-points, spin-polarised): 9.1 min on 16 vCPUs (AMD EPYC).", "Our DFT code, r²SCAN+U single point with independent-particle optics, 2 runs (21 atoms, 160 k-points, spin-polarised): 2.6 min (1 k-point for the optics, 51 empty bands) and 14 min (77 empty bands) on 16 vCPUs (AMD EPYC).", "Together these used 6.9 vCPU-hours."]}}